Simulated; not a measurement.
{"formula": "WFe2B", "space_group": "Cmcm", "property": "electric field gradients and quadrupole couplings", "method": {"name": "r²SCAN", "program": "dft", "known_error": "In our tests on 74 crystals, none a known magnet or with a U, 83 quadrupole couplings lay typically 10% from the measured ones, but small ones can be far off, and in four salts with nearly degenerate d orbitals Fe's Mössbauer splittings were mostly 1.6 to 3 times too large."}, "notes": ["The gradients are for atoms at rest. Vzz is the tensor's principal value of largest size. A coupling is the size of eQVzz/h, for the isotope's tabulated quadrupole moment Q (Stone, IAEA, INDC(NDS)-0833, 2021).", "Spin–orbit coupling is left out, which can move the gradients at and beside W. In our tests it moved some heavy elements' by next to nothing, and Bi's in Bi₂Se₃ by over half.", "We haven't compared a gradient at W with measurement, so the known error doesn't cover it.", "The gradients are those of the magnetic state, whose order, uneven filling of the orbitals or slight distortion can give a site a gradient or an asymmetry that the structure's symmetry forbids. Where it makes a site's atoms differ, the largest is given. An NQR line leaves out the hyperfine field of that order, which would split it.", "The remaining notes are on the crystal's structure and ground state.", "r²SCAN puts the magnetic metals Cr, Fe and Co too low in energy beside many of their compounds, so one that has been made can seem unstable, most of all where that element is among its competing phases.", "r²SCAN can give a metal moments that are too large, or that the real one lacks, and can choose the wrong order."], "caution": "Some of these results are doubtful; see the notes after them.", "values": {"sites": {"W": {"Vzz_1e21_V_per_m2": 14.6, "asymmetry": 0.85}, "Fe": {"Vzz_1e21_V_per_m2": 1.16, "asymmetry": 0.47}, "B": {"Vzz_1e21_V_per_m2": 0.04}}}, "structure": {"cell": {"a": 3.014, "b": 8.503, "c": 6.641}, "sites": [["W", "4c", 0, 0.0573, 0.25], ["Fe", "8f", 0, 0.3533, 0.053], ["B", "4c", 0, 0.7691, 0.25]], "relaxed_in": "r²SCAN", "starting_structure": "a calculated one from the Alexandria database"}, "ground_state": {"method": "r²SCAN", "program": "dft", "energy_above_hull_meV_per_atom": 61, "magnetic_order": "antiferromagnetic"}, "notes_on_the_results": {"notes": ["By Löwdin's projections, B's p orbital along the axis of Vzz holds 1.00 electrons, and the two across it 0.97 each on average. These counts move charge from anions to cations, so they compare only between sites with like neighbours, and to about 0.03 electron. In our tests an imbalance of under 0.2 electron followed the gradient poorly.", "At W and Fe, a coarser mesh of k-points may change the gradient by up to a quarter, or by 0.04 × 10²¹ V/m² where it is small.", "At B the asymmetry comes out as 0.66, with Vzz along c, and 11B's coupling and highest NQR line as 0.038 and 0.021 MHz. Only Vzz is given as a value, and it shows only that the gradient is near zero, since in a metal so small a one may be mostly the k-mesh's noise.", "Where the asymmetry is near 1, Vzz's sign and axis say little."]}, "run_times": {"this_property": ["r²SCAN single point with electric field gradients, 2 runs (16 atoms, spin-polarised): 30 s (540 k-points) and 55 s (1,050 k-points) on 16 vCPUs (AMD EPYC).", "r²SCAN single point (16 atoms, 540 k-points, spin-polarised): 37 s on 16 vCPUs (AMD EPYC).", "Together these used 33 vCPU-minutes."]}}